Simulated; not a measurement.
{"formula": "Sr2YPt9", "space_group": "R-3m", "property": "Bader charges", "method": {"name": "r²SCAN, with Bader's analysis of the density", "program": "our DFT code", "known_error": "In our tests on over 100 crystals, our DFT code's and VASP's mean charges of an element differed by 0.01 e in the median, and by about 0.3 e at most, in perchlorates, where our DFT code's match a calculation with all the electrons."}, "notes": ["Sites are numbered by element in the order of the structure's list, and are given only where an element's atoms differ by 0.05 e or more.", "A Bader charge is not an oxidation state: in a salt it's usually smaller, and in an alloy it also counts how the atoms share the space.", "Our own script averages the atoms' charges, and gives any maximum of the density on a bond between two like atoms of a non-metal or metalloid to those atoms.", "Electrons between the atoms, as in an electride, count as an atom's unless the density has a maximum there.", "The values leave out spin–orbit coupling."], "values": {"mean_charges_e": {"Sr": 1.38, "Y": 1.96, "Pt": -0.52}, "charges_of_unlike_sites_e": {"Pt1": -0.64, "Pt2": -0.48, "Pt3": -0.52}, "mean_basin_volumes_Å3": {"Sr": 16.2, "Y": 15.6, "Pt": 19.9}}, "structure": {"cell": {"a": 5.4, "c": 26.991}, "sites": [["Sr", "6c", 0, 0, 0.1417], ["Y", "3a", 0, 0, 0], ["Pt", "3b", 0, 0, 0.5], ["Pt", "6c", 0, 0, 0.3325], ["Pt", "18h", 0.166, 0.834, 0.2509]], "relaxed_in": "r²SCAN", "starting_structure": "a calculated one from the Alexandria database"}, "ground_state": {"method": "r²SCAN", "program": "our DFT code", "energy_above_hull_meV_per_atom": 51, "magnetic_order": "none"}, "run_times": {"this_property": ["Our DFT code, r²SCAN single point with Bader charges (12 atoms, 500 k-points): 58 s on 4 vCPUs (Intel Xeon)."]}}